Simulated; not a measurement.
{"material": "amorphous P₀.₇Y₀.₃O₁.₆N₀.₄ on GaN", "family": "amorphous insulators on GaN and silicon carbide", "design": {"channel": "GaN", "host": "P", "guest": "Y", "share": 0.3, "nitrogen": 0.2}, "what": "one periodic stack of amorphous P₀.₇Y₀.₃O₁.₆N₀.₄ and GaN(0001), with two interfaces", "formula": "Ga120Y12H18N138O70P28", "method": "Quenched from the melt with the learned potential PET-MAD, and partly relaxed in r²SCAN with the channel's inner planes held. The barriers use this stack's line-up, HSE06 edges for the channel, and dielectric-dependent PBE0 edges for the vibrating glass. The channel is two mirrored halves, whose backs are capped with hydrogen and face each other across a gap.", "check_against_measurements": {"summary": "Barriers for holes were compared with 18 photoemission values from three groups, mostly of simple oxides on GaN. A change of insulator within one group's values was 0.63 eV off, against 1.03 eV for predicting no change, but among the metal oxides alone it was hardly better than predicting no change. Barriers for electrons failed the same check (1.6 eV off, no better than no change), and oxynitrides, the interface's own dipole and the other properties are unchecked.", "properties": {"barrier for holes": {"bar": "missed, with an error in a change of 0.63 eV, where 0.5 was allowed and predicting no change gives 1.03", "least_change_taken_as_resolved": "0.65 eV"}}, "failed": {"barrier for electrons": "an error in a change of 1.63 eV, against a bar of 0.50 and 1.60 for predicting no change"}}, "known_limit": "Against 12 measured cases on GaN and SiC, ten of this method's conduction edges were within about 0.8 eV, as often high as low. MgO's was about 3 eV too low, and that of an oxide of Al and Ti 1.5 eV too high. So a change in the barrier for electrons between insulators was no better than predicting none.", "caveats": ["By our own rule, a cell is partly crystallised if its cations' strongest Bragg peak is over half a perfect crystal's. Glassy ones have 0.15 to 0.4 of it, and some lie between.", "The hybrid's gaps of these glasses can miss those of real films by about 2 eV either way. Silica's is 9.9 eV against a measured 8.9 (Afanas'ev and Stesmans, 2000), and MgO's barriers on GaN are 2.3 eV for holes and 0.1 for electrons, against a measured 1.2 and 2.8 (Supardan and colleagues, 2019)."], "quench_ps": 13.8, "partly_crystallised": false, "strongest_bragg_peak_of_the_cations": 0.212, "barriers_ev": {"electrons": 3.84, "holes": 0.473}, "r2scan_gap_at_one_k_point_ev": 1.104, "largest_force_left_ev_angstrom": 0.113, "structure_from_learned_potential": {"lattice_angstrom": [[9.567, 5.524, 0.0], [-9.567, 5.524, 0.0], [0.0, 0.0, 47.675]], "sites_fractional": [["Ga", 0.9949, 0.5015, 0.5901], ["Ga", 0.1712, 0.8404, 0.5893], ["Ga", 0.9997, 0.0039, 0.5886], ["Ga", 0.1609, 0.336, 0.5919], ["Ga", 0.3334, 0.6699, 0.5894], ["Ga", 0.325, 0.1705, 0.5902], ["Ga", 0.5026, 0.5037, 0.5881], ["Ga", 0.6684, 0.8344, 0.5889], ["Ga", 0.4964, 0.0007, 0.5871], ["Ga", 0.6627, 0.3366, 0.5868], ["Ga", 0.8342, 0.671, 0.5824], ["Ga", 0.8293, 0.1598, 0.5849], ["N", 0.1647, 0.6666, 0.5758], ["N", 0.3337, 0.0064, 0.5748], ["N", 0.1627, 0.1741, 0.5756], ["N", 0.3319, 0.5019, 0.5775], ["N", 0.5021, 0.835, 0.5756], ["N", 0.4976, 0.3347, 0.5737], ["N", 0.6644, 0.67, 0.5733], ["N", 0.8317, 0.9954, 0.5734], ["N", 0.6641, 0.1684, 0.5756], ["N", 0.8311, 0.5002, 0.5741], ["N", 0.0063, 0.84, 0.5747], ["N", 0.9952, 0.3343, 0.5759], ["Ga", 0.1663, 0.6665, 0.5346], ["Ga", 0.3329, 0.0013, 0.5341], ["Ga", 0.1668, 0.1684, 0.5347], ["Ga", 0.3327, 0.4997, 0.535], ["Ga", 0.5005, 0.8331, 0.5342], ["Ga", 0.4991, 0.3331, 0.5336], ["Ga", 0.665, 0.667, 0.5329], ["Ga", 0.8333, 0.9983, 0.5331], ["Ga", 0.6658, 0.1669, 0.5337], ["Ga", 0.8335, 0.4989, 0.5333], ["Ga", 0.0029, 0.836, 0.5336], ["Ga", 0.0008, 0.3343, 0.5345], ["N", 0.0, 0.5, 0.5206], ["N", 0.1667, 0.8333, 0.5206], ["N", 0.0, 0.0, 0.5206], ["N", 0.1667, 0.3333, 0.5206], ["N", 0.3333, 0.6667, 0.5206], ["N", 0.3333, 0.1667, 0.5206], ["N", 0.5, 0.5, 0.5206], ["N", 0.6667, 0.8333, 0.5206], ["N", 0.5, 0.0, 0.5206], ["N", 0.6667, 0.3333, 0.5206], ["N", 0.8333, 0.6667, 0.5206], ["N", 0.8333, 0.1667, 0.5206], ["Ga", 0.0, 0.5, 0.4796], ["Ga", 0.1667, 0.8333, 0.4796], ["Ga", 0.0, 0.0, 0.4796], ["Ga", 0.1667, 0.3333, 0.4796], ["Ga", 0.3333, 0.6667, 0.4796], ["Ga", 0.3333, 0.1667, 0.4796], ["Ga", 0.5, 0.5, 0.4796], ["Ga", 0.6667, 0.8333, 0.4796], ["Ga", 0.5, 0.0, 0.4796], ["Ga", 0.6667, 0.3333, 0.4796], ["Ga", 0.8333, 0.6667, 0.4796], ["Ga", 0.8333, 0.1667, 0.4796], ["N", 0.1667, 0.6667, 0.4661], ["N", 0.3333, 1.0, 0.4661], ["N", 0.1667, 0.1667, 0.4661], ["N", 0.3333, 0.5, 0.4661], ["N", 0.5, 0.8333, 0.4661], ["N", 0.5, 0.3333, 0.4661], ["N", 0.6667, 0.6667, 0.4661], ["N", 0.8333, 1.0, 0.4661], ["N", 0.6667, 0.1667, 0.4661], ["N", 0.8333, 0.5, 0.4661], ["N", 0.0, 0.8333, 0.4661], ["N", 1.0, 0.3333, 0.4661], ["Ga", 0.1667, 0.6667, 0.4251], ["Ga", 0.3333, 1.0, 0.4251], ["Ga", 0.1667, 0.1667, 0.4251], ["Ga", 0.3333, 0.5, 0.4251], ["Ga", 0.5, 0.8333, 0.4251], ["Ga", 0.5, 0.3333, 0.4251], ["Ga", 0.6667, 0.6667, 0.4251], ["Ga", 0.8333, 1.0, 0.4251], ["Ga", 0.6667, 0.1667, 0.4251], ["Ga", 0.8333, 0.5, 0.4251], ["Ga", 0.0, 0.8333, 0.4251], ["Ga", 1.0, 0.3333, 0.4251], ["N", 0.0, 0.5, 0.4117], ["N", 0.1667, 0.8333, 0.4117], ["N", 0.0, 0.0, 0.4117], ["N", 0.1667, 0.3333, 0.4117], ["N", 0.3333, 0.6667, 0.4117], ["N", 0.3333, 0.1667, 0.4117], ["N", 0.5, 0.5, 0.4117], ["N", 0.6667, 0.8333, 0.4117], ["N", 0.5, 0.0, 0.4117], ["N", 0.6667, 0.3333, 0.4117], ["N", 0.8333, 0.6667, 0.4117], ["N", 0.8333, 0.1667, 0.4117], ["Ga", 0.0, 0.5, 0.3706], ["Ga", 0.1667, 0.8333, 0.3706], ["Ga", 0.0, 0.0, 0.3706], ["Ga", 0.1667, 0.3333, 0.3706], ["Ga", 0.3333, 0.6667, 0.3706], ["Ga", 0.3333, 0.1667, 0.3706], ["Ga", 0.5, 0.5, 0.3706], ["Ga", 0.6667, 0.8333, 0.3706], ["Ga", 0.5, 0.0, 0.3706], ["Ga", 0.6667, 0.3333, 0.3706], ["Ga", 0.8333, 0.6667, 0.3706], ["Ga", 0.8333, 0.1667, 0.3706], ["N", 0.1667, 0.6667, 0.3572], ["N", 0.3333, 1.0, 0.3572], ["N", 0.1667, 0.1667, 0.3572], ["N", 0.3333, 0.5, 0.3572], ["N", 0.5, 0.8333, 0.3572], ["N", 0.5, 0.3333, 0.3572], ["N", 0.6667, 0.6667, 0.3572], ["N", 0.8333, 1.0, 0.3572], ["N", 0.6667, 0.1667, 0.3572], ["N", 0.8333, 0.5, 0.3572], ["N", 0.0, 0.8333, 0.3572], ["N", 1.0, 0.3333, 0.3572], ["H", 0.3333, 1.0, 0.3358], ["H", 0.1667, 0.1667, 0.3358], ["H", 0.3333, 0.5, 0.3358], ["H", 0.5, 0.8333, 0.3358], ["H", 0.6667, 0.6667, 0.3358], ["H", 0.6667, 0.1667, 0.3358], ["H", 0.8333, 0.5, 0.3358], ["H", 0.0, 0.8333, 0.3358], ["H", 1.0, 0.3333, 0.3358], ["Ga", 0.005, 0.4958, 0.0001], ["Ga", 0.1603, 0.8306, 1.0], ["Ga", 0.9987, 0.9964, 0.003], ["Ga", 0.169, 0.3279, 0.9999], ["Ga", 0.3316, 0.6605, 0.9991], ["Ga", 0.3291, 0.1661, 1.0], ["Ga", 0.5083, 0.5027, 0.0012], ["Ga", 0.6663, 0.8286, 0.001], ["Ga", 0.5015, 0.001, 0.9995], ["Ga", 0.667, 0.3321, 0.9999], ["Ga", 0.8357, 0.6688, 0.0024], ["Ga", 0.8325, 0.1659, 0.0007], ["N", 0.1679, 0.6669, 0.0127], ["N", 0.3324, 0.9987, 0.0113], ["N", 0.1654, 0.1642, 0.0146], ["N", 0.337, 0.4972, 0.0132], ["N", 0.4972, 0.8314, 0.0117], ["N", 0.5002, 0.3301, 0.0127], ["N", 0.6688, 0.6669, 0.0161], ["N", 0.8304, 0.9989, 0.0132], ["N", 0.6659, 0.1663, 0.014], ["N", 0.836, 0.4973, 0.012], ["N", 0.0011, 0.8323, 0.0163], ["N", 0.0015, 0.3279, 0.0138], ["Ga", 0.167, 0.667, 0.0541], ["Ga", 0.333, 0.9998, 0.0538], ["Ga", 0.1668, 0.167, 0.0551], ["Ga", 0.334, 0.4997, 0.0543], ["Ga", 0.4993, 0.8328, 0.0539], ["Ga", 0.5002, 0.333, 0.0544], ["Ga", 0.667, 0.6668, 0.0558], ["Ga", 0.8327, 0.9999, 0.0547], ["Ga", 0.6666, 0.1667, 0.0547], ["Ga", 0.8339, 0.4995, 0.0542], ["Ga", 0.0004, 0.8331, 0.0559], ["Ga", 0.0004, 0.3324, 0.0546], ["N", 0.0, 0.5, 0.0679], ["N", 0.1667, 0.8333, 0.0679], ["N", 0.0, 0.0, 0.0679], ["N", 0.1667, 0.3333, 0.0679], ["N", 0.3333, 0.6667, 0.0679], ["N", 0.3333, 0.1667, 0.0679], ["N", 0.5, 0.5, 0.0679], ["N", 0.6667, 0.8333, 0.0679], ["N", 0.5, 0.0, 0.0679], ["N", 0.6667, 0.3333, 0.0679], ["N", 0.8333, 0.6667, 0.0679], ["N", 0.8333, 0.1667, 0.0679], ["Ga", 0.0, 0.5, 0.109], ["Ga", 0.1667, 0.8333, 0.109], ["Ga", 0.0, 0.0, 0.109], ["Ga", 0.1667, 0.3333, 0.109], ["Ga", 0.3333, 0.6667, 0.109], ["Ga", 0.3333, 0.1667, 0.109], ["Ga", 0.5, 0.5, 0.109], ["Ga", 0.6667, 0.8333, 0.109], ["Ga", 0.5, 0.0, 0.109], ["Ga", 0.6667, 0.3333, 0.109], ["Ga", 0.8333, 0.6667, 0.109], ["Ga", 0.8333, 0.1667, 0.109], ["N", 0.1667, 0.6667, 0.1224], ["N", 0.3333, 1.0, 0.1224], ["N", 0.1667, 0.1667, 0.1224], ["N", 0.3333, 0.5, 0.1224], ["N", 0.5, 0.8333, 0.1224], ["N", 0.5, 0.3333, 0.1224], ["N", 0.6667, 0.6667, 0.1224], ["N", 0.8333, 1.0, 0.1224], ["N", 0.6667, 0.1667, 0.1224], ["N", 0.8333, 0.5, 0.1224], ["N", 0.0, 0.8333, 0.1224], ["N", 1.0, 0.3333, 0.1224], ["Ga", 0.1667, 0.6667, 0.1634], ["Ga", 0.3333, 1.0, 0.1634], ["Ga", 0.1667, 0.1667, 0.1634], ["Ga", 0.3333, 0.5, 0.1634], ["Ga", 0.5, 0.8333, 0.1634], ["Ga", 0.5, 0.3333, 0.1634], ["Ga", 0.6667, 0.6667, 0.1634], ["Ga", 0.8333, 1.0, 0.1634], ["Ga", 0.6667, 0.1667, 0.1634], ["Ga", 0.8333, 0.5, 0.1634], ["Ga", 0.0, 0.8333, 0.1634], ["Ga", 1.0, 0.3333, 0.1634], ["N", 0.0, 0.5, 0.1769], ["N", 0.1667, 0.8333, 0.1769], ["N", 0.0, 0.0, 0.1769], ["N", 0.1667, 0.3333, 0.1769], ["N", 0.3333, 0.6667, 0.1769], ["N", 0.3333, 0.1667, 0.1769], ["N", 0.5, 0.5, 0.1769], ["N", 0.6667, 0.8333, 0.1769], ["N", 0.5, 0.0, 0.1769], ["N", 0.6667, 0.3333, 0.1769], ["N", 0.8333, 0.6667, 0.1769], ["N", 0.8333, 0.1667, 0.1769], ["Ga", 0.0, 0.5, 0.2179], ["Ga", 0.1667, 0.8333, 0.2179], ["Ga", 0.0, 0.0, 0.2179], ["Ga", 0.1667, 0.3333, 0.2179], ["Ga", 0.3333, 0.6667, 0.2179], ["Ga", 0.3333, 0.1667, 0.2179], ["Ga", 0.5, 0.5, 0.2179], ["Ga", 0.6667, 0.8333, 0.2179], ["Ga", 0.5, 0.0, 0.2179], ["Ga", 0.6667, 0.3333, 0.2179], ["Ga", 0.8333, 0.6667, 0.2179], ["Ga", 0.8333, 0.1667, 0.2179], ["N", 0.1667, 0.6667, 0.2313], ["N", 0.3333, 1.0, 0.2313], ["N", 0.1667, 0.1667, 0.2313], ["N", 0.3333, 0.5, 0.2313], ["N", 0.5, 0.8333, 0.2313], ["N", 0.5, 0.3333, 0.2313], ["N", 0.6667, 0.6667, 0.2313], ["N", 0.8333, 1.0, 0.2313], ["N", 0.6667, 0.1667, 0.2313], ["N", 0.8333, 0.5, 0.2313], ["N", 0.0, 0.8333, 0.2313], ["N", 1.0, 0.3333, 0.2313], ["H", 0.3333, 1.0, 0.2527], ["H", 0.1667, 0.1667, 0.2527], ["H", 0.3333, 0.5, 0.2527], ["H", 0.5, 0.8333, 0.2527], ["H", 0.6667, 0.6667, 0.2527], ["H", 0.6667, 0.1667, 0.2527], ["H", 0.8333, 0.5, 0.2527], ["H", 0.0, 0.8333, 0.2527], ["H", 1.0, 0.3333, 0.2527], ["P", 0.5257, 0.7634, 0.8428], ["P", 0.5608, 0.6231, 0.7088], ["O", 0.9068, 0.9785, 0.7369], ["O", 0.5328, 0.1514, 0.7142], ["O", 0.1109, 0.8233, 0.9621], ["N", 0.975, 0.0173, 0.6293], ["O", 0.5445, 0.8693, 0.7472], ["O", 0.8456, 0.8725, 0.8227], ["O", 0.1539, 0.1496, 0.9195], ["O", 0.0624, 0.1578, 0.822], ["P", 0.9405, 0.1713, 0.8119], ["P", 0.7635, 0.1469, 0.8924], ["O", 0.5829, 0.7027, 0.8181], ["Y", 0.8159, 0.8536, 0.8918], ["N", 0.061, 0.4953, 0.7342], ["O", 0.1133, 0.428, 0.6839], ["Y", 0.641, 0.4442, 0.9151], ["O", 0.6228, 0.7938, 0.8667], ["O", 0.9559, 0.4869, 0.6282], ["O", 0.3327, 0.0565, 0.8046], ["O", 0.1905, 0.1467, 0.6655], ["P", 0.1589, 0.1507, 0.885], ["O", 0.9817, 0.8549, 0.9206], ["N", 0.2315, 0.3141, 0.8767], ["O", 0.1275, 0.7303, 0.7573], ["O", 0.204, 0.0325, 0.6209], ["O", 0.8464, 0.5396, 0.8943], ["Y", 0.9587, 0.6549, 0.6564], ["O", 0.2341, 0.081, 0.8718], ["O", 0.5861, 0.5292, 0.9649], ["N", 0.3949, 0.3664, 0.9226], ["P", 0.6147, 0.2056, 0.7415], ["O", 0.8401, 0.6948, 0.6208], ["O", 0.2497, 0.1157, 0.7296], ["O", 0.884, 0.5284, 0.7926], ["N", 0.3584, 0.8715, 0.6716], ["O", 0.7652, 0.6728, 0.6673], ["P", 0.1717, 0.4789, 0.9492], ["O", 0.2574, 0.9075, 0.7143], ["N", 0.306, 0.6506, 0.7694], ["O", 0.3058, 0.1887, 0.9619], ["Y", 0.241, 0.9572, 0.7615], ["O", 0.6437, 0.0973, 0.8681], ["O", 0.1332, 0.3449, 0.6301], ["O", 0.4907, 0.1126, 0.7657], ["O", 0.8949, 0.081, 0.7818], ["Y", 0.195, 0.5142, 0.874], ["O", 0.7287, 0.7119, 0.7787], ["O", 0.6757, 0.1833, 0.917], ["P", 0.9923, 0.0553, 0.7618], ["O", 0.0678, 0.9909, 0.7768], ["O", 0.6306, 0.3389, 0.6265], ["N", 0.8336, 0.0581, 0.6726], ["P", 0.339, 0.8313, 0.6388], ["N", 0.6893, 0.3611, 0.75], ["O", 0.8003, 0.1695, 0.9615], ["O", 0.3598, 0.3291, 0.7593], ["O", 0.7993, 0.1041, 0.6231], ["Y", 0.882, 0.3677, 0.7663], ["P", 0.2636, 0.2658, 0.9408], ["P", 0.7371, 0.7391, 0.8095], ["O", 0.919, 0.5505, 0.8442], ["O", 0.0273, 0.7681, 0.8134], ["P", 0.5247, 0.3793, 0.6378], ["O", 0.5153, 0.4182, 0.8774], ["O", 0.0394, 0.4657, 0.9633], ["N", 0.3094, 0.7108, 0.7211], ["P", 0.431, 0.7168, 0.7459], ["O", 0.3004, 0.612, 0.9611], ["N", 0.6833, 0.6625, 0.9186], ["Y", 0.0811, 0.9718, 0.835], ["O", 0.381, 0.3072, 0.6222], ["O", 0.7656, 0.022, 0.9038], ["O", 0.3969, 0.5584, 0.8898], ["O", 0.536, 0.0412, 0.9602], ["O", 0.1571, 0.4801, 0.9183], ["N", 0.6031, 0.1516, 0.8164], ["N", 0.7045, 0.8306, 0.6309], ["P", 0.3877, 0.417, 0.8904], ["P", 0.9066, 0.6216, 0.8169], ["O", 0.4864, 0.3335, 0.6681], ["N", 0.4798, 0.6094, 0.7383], ["Y", 0.2855, 0.3912, 0.6665], ["P", 0.1073, 0.0212, 0.6456], ["P", 0.047, 0.5032, 0.7001], ["O", 0.4516, 0.9695, 0.6254], ["O", 0.4597, 0.5721, 0.6837], ["P", 0.9895, 0.8448, 0.9516], ["O", 0.1042, 0.2093, 0.7518], ["N", 0.1115, 0.6642, 0.6894], ["P", 0.489, 0.1675, 0.7995], ["O", 0.0036, 0.9801, 0.9649], ["O", 0.7263, 0.1572, 0.7428], ["Y", 0.3533, 0.1022, 0.6884], ["O", 0.629, 0.5362, 0.7157], ["O", 0.5237, 0.3162, 0.7982], ["N", 0.5709, 0.5439, 0.6288], ["N", 0.8081, 0.1007, 0.831], ["P", 0.8256, 0.9979, 0.6426], ["O", 0.1887, 0.7913, 0.6279], ["O", 0.1031, 0.6554, 0.8796], ["O", 0.6686, 0.3054, 0.9591], ["P", 0.7155, 0.6889, 0.639], ["P", 0.2636, 0.7894, 0.6981], ["Y", 0.5848, 0.4863, 0.7614], ["P", 0.9602, 0.6367, 0.8745], ["P", 0.657, 0.0726, 0.8349], ["O", 0.3571, 0.7071, 0.6292], ["P", 0.6871, 0.6776, 0.9509], ["O", 0.6614, 0.7782, 0.703], ["O", 0.8911, 0.2776, 0.885], ["O", 0.0691, 0.8918, 0.6631], ["Y", 0.7307, 0.9804, 0.7162], ["O", 0.2616, 0.328, 0.7106], ["O", 0.0065, 0.0581, 0.8758], ["P", 0.6711, 0.1697, 0.9501], ["O", 0.3714, 0.6702, 0.8443], ["O", 0.8983, 0.4324, 0.6874], ["N", 0.8424, 0.7103, 0.9638], ["O", 0.6521, 0.7878, 0.9631], ["P", 0.1904, 0.6412, 0.7481], ["O", 0.978, 0.3162, 0.8019], ["O", 0.7612, 0.6192, 0.8231], ["N", 0.1861, 0.3386, 0.959], ["P", 0.253, 0.2544, 0.7373], ["O", 0.9543, 0.7703, 0.8678], ["O", 0.5471, 0.9082, 0.8307], ["Y", 0.9402, 0.3063, 0.6517]]}, "structure_after_r2scan": {"lattice_angstrom": [[9.567, 5.524, 0.0], [-9.567, 5.524, 0.0], [0.0, 0.0, 47.675]], "sites_fractional": [["Ga", 0.9949, 0.4992, 0.5905], ["Ga", 0.1701, 0.8429, 0.5914], ["Ga", 0.9993, 0.0011, 0.5888], ["Ga", 0.1608, 0.3333, 0.592], ["Ga", 0.3322, 0.6681, 0.5896], ["Ga", 0.3254, 0.1673, 0.5896], ["Ga", 0.502, 0.5016, 0.588], ["Ga", 0.6675, 0.8312, 0.5891], ["Ga", 0.4956, 0.9973, 0.5877], ["Ga", 0.6631, 0.3345, 0.5868], ["Ga", 0.8334, 0.6682, 0.5827], ["Ga", 0.8283, 0.1567, 0.5854], ["N", 0.1642, 0.6664, 0.5763], ["N", 0.3338, 0.0042, 0.5748], ["N", 0.1629, 0.1715, 0.5755], ["N", 0.3314, 0.5001, 0.5773], ["N", 0.5019, 0.8328, 0.5755], ["N", 0.498, 0.3338, 0.5736], ["N", 0.664, 0.6677, 0.5733], ["N", 0.831, 0.993, 0.5734], ["N", 0.6634, 0.1656, 0.5757], ["N", 0.8311, 0.498, 0.5741], ["N", 0.004, 0.8366, 0.5747], ["N", 0.9946, 0.3314, 0.576], ["Ga", 0.1661, 0.6668, 0.5352], ["Ga", 0.3326, 0.0006, 0.5343], ["Ga", 0.1665, 0.1681, 0.5348], ["Ga", 0.3324, 0.4996, 0.5352], ["Ga", 0.5005, 0.8329, 0.5344], ["Ga", 0.4993, 0.3332, 0.5337], ["Ga", 0.6652, 0.667, 0.5331], ["Ga", 0.8332, 0.998, 0.5333], ["Ga", 0.6656, 0.1663, 0.534], ["Ga", 0.8337, 0.4987, 0.5335], ["Ga", 0.0028, 0.8355, 0.5339], ["Ga", 0.0006, 0.3341, 0.5348], ["N", 0.0, 0.5, 0.5206], ["N", 0.1667, 0.8333, 0.5206], ["N", 0.0, 0.0, 0.5206], ["N", 0.1667, 0.3333, 0.5206], ["N", 0.3333, 0.6667, 0.5206], ["N", 0.3333, 0.1667, 0.5206], ["N", 0.5, 0.5, 0.5206], ["N", 0.6667, 0.8333, 0.5206], ["N", 0.5, 0.0, 0.5206], ["N", 0.6667, 0.3333, 0.5206], ["N", 0.8333, 0.6667, 0.5206], ["N", 0.8333, 0.1667, 0.5206], ["Ga", 0.0, 0.5, 0.4796], ["Ga", 0.1667, 0.8333, 0.4796], ["Ga", 0.0, 0.0, 0.4796], ["Ga", 0.1667, 0.3333, 0.4796], ["Ga", 0.3333, 0.6667, 0.4796], ["Ga", 0.3333, 0.1667, 0.4796], ["Ga", 0.5, 0.5, 0.4796], ["Ga", 0.6667, 0.8333, 0.4796], ["Ga", 0.5, 0.0, 0.4796], ["Ga", 0.6667, 0.3333, 0.4796], ["Ga", 0.8333, 0.6667, 0.4796], ["Ga", 0.8333, 0.1667, 0.4796], ["N", 0.1667, 0.6667, 0.4661], ["N", 0.3333, 1.0, 0.4661], ["N", 0.1667, 0.1667, 0.4661], ["N", 0.3333, 0.5, 0.4661], ["N", 0.5, 0.8333, 0.4661], ["N", 0.5, 0.3333, 0.4661], ["N", 0.6667, 0.6667, 0.4661], ["N", 0.8333, 1.0, 0.4661], ["N", 0.6667, 0.1667, 0.4661], ["N", 0.8333, 0.5, 0.4661], ["N", 0.0, 0.8333, 0.4661], ["N", 1.0, 0.3333, 0.4661], ["Ga", 0.1667, 0.6667, 0.4251], ["Ga", 0.3333, 1.0, 0.4251], ["Ga", 0.1667, 0.1667, 0.4251], ["Ga", 0.3333, 0.5, 0.4251], ["Ga", 0.5, 0.8333, 0.4251], ["Ga", 0.5, 0.3333, 0.4251], ["Ga", 0.6667, 0.6667, 0.4251], ["Ga", 0.8333, 1.0, 0.4251], ["Ga", 0.6667, 0.1667, 0.4251], ["Ga", 0.8333, 0.5, 0.4251], ["Ga", 0.0, 0.8333, 0.4251], ["Ga", 1.0, 0.3333, 0.4251], ["N", 0.0, 0.5, 0.4117], ["N", 0.1667, 0.8333, 0.4117], ["N", 0.0, 0.0, 0.4117], ["N", 0.1667, 0.3333, 0.4117], ["N", 0.3333, 0.6667, 0.4117], ["N", 0.3333, 0.1667, 0.4117], ["N", 0.5, 0.5, 0.4117], ["N", 0.6667, 0.8333, 0.4117], ["N", 0.5, 0.0, 0.4117], ["N", 0.6667, 0.3333, 0.4117], ["N", 0.8333, 0.6667, 0.4117], ["N", 0.8333, 0.1667, 0.4117], ["Ga", 0.0, 0.5, 0.3706], ["Ga", 0.1667, 0.8333, 0.3706], ["Ga", 0.0, 0.0, 0.3706], ["Ga", 0.1667, 0.3333, 0.3706], ["Ga", 0.3333, 0.6667, 0.3706], ["Ga", 0.3333, 0.1667, 0.3706], ["Ga", 0.5, 0.5, 0.3706], ["Ga", 0.6667, 0.8333, 0.3706], ["Ga", 0.5, 0.0, 0.3706], ["Ga", 0.6667, 0.3333, 0.3706], ["Ga", 0.8333, 0.6667, 0.3706], ["Ga", 0.8333, 0.1667, 0.3706], ["N", 0.1667, 0.6667, 0.3572], ["N", 0.3333, 1.0, 0.3572], ["N", 0.1667, 0.1667, 0.3572], ["N", 0.3333, 0.5, 0.3572], ["N", 0.5, 0.8333, 0.3572], ["N", 0.5, 0.3333, 0.3572], ["N", 0.6667, 0.6667, 0.3572], ["N", 0.8333, 1.0, 0.3572], ["N", 0.6667, 0.1667, 0.3572], ["N", 0.8333, 0.5, 0.3572], ["N", 0.0, 0.8333, 0.3572], ["N", 1.0, 0.3333, 0.3572], ["H", 0.3333, 1.0, 0.3358], ["H", 0.1667, 0.1667, 0.3358], ["H", 0.3333, 0.5, 0.3358], ["H", 0.5, 0.8333, 0.3358], ["H", 0.6667, 0.6667, 0.3358], ["H", 0.6667, 0.1667, 0.3358], ["H", 0.8333, 0.5, 0.3358], ["H", 0.0, 0.8333, 0.3358], ["H", 1.0, 0.3333, 0.3358], ["Ga", 0.0059, 0.4985, 0.9999], ["Ga", 0.1615, 0.8332, 0.9996], ["Ga", 0.0001, 0.9991, 0.0028], ["Ga", 0.1699, 0.3306, 0.9993], ["Ga", 0.3324, 0.6628, 0.9989], ["Ga", 0.3302, 0.1698, 0.9994], ["Ga", 0.51, 0.5057, 0.0006], ["Ga", 0.6671, 0.8313, 0.0009], ["Ga", 0.5032, 0.0042, 0.999], ["Ga", 0.6683, 0.3346, 0.9996], ["Ga", 0.837, 0.6721, 0.0019], ["Ga", 0.834, 0.1687, 0.0006], ["N", 0.169, 0.6696, 0.0128], ["N", 0.3338, 0.002, 0.0111], ["N", 0.1667, 0.1673, 0.0145], ["N", 0.3385, 0.4998, 0.0131], ["N", 0.498, 0.834, 0.0117], ["N", 0.5016, 0.3331, 0.0126], ["N", 0.6701, 0.6694, 0.0161], ["N", 0.8317, 0.0013, 0.0133], ["N", 0.6673, 0.1688, 0.0141], ["N", 0.8372, 0.5002, 0.012], ["N", 0.0026, 0.835, 0.0163], ["N", 0.0029, 0.3307, 0.0138], ["Ga", 0.1671, 0.6674, 0.054], ["Ga", 0.3332, 0.0002, 0.0535], ["Ga", 0.1669, 0.1675, 0.0549], ["Ga", 0.3342, 0.4999, 0.054], ["Ga", 0.4992, 0.8332, 0.0537], ["Ga", 0.5003, 0.3334, 0.0541], ["Ga", 0.667, 0.667, 0.0556], ["Ga", 0.8328, 0.0002, 0.0545], ["Ga", 0.6667, 0.167, 0.0546], ["Ga", 0.834, 0.4999, 0.0539], ["Ga", 0.0004, 0.8333, 0.0557], ["Ga", 0.0006, 0.3326, 0.0544], ["N", 0.0, 0.5, 0.0679], ["N", 0.1667, 0.8333, 0.0679], ["N", 0.0, 0.0, 0.0679], ["N", 0.1667, 0.3333, 0.0679], ["N", 0.3333, 0.6667, 0.0679], ["N", 0.3333, 0.1667, 0.0679], ["N", 0.5, 0.5, 0.0679], ["N", 0.6667, 0.8333, 0.0679], ["N", 0.5, 0.0, 0.0679], ["N", 0.6667, 0.3333, 0.0679], ["N", 0.8333, 0.6667, 0.0679], ["N", 0.8333, 0.1667, 0.0679], ["Ga", 0.0, 0.5, 0.109], ["Ga", 0.1667, 0.8333, 0.109], ["Ga", 0.0, 0.0, 0.109], ["Ga", 0.1667, 0.3333, 0.109], ["Ga", 0.3333, 0.6667, 0.109], ["Ga", 0.3333, 0.1667, 0.109], ["Ga", 0.5, 0.5, 0.109], ["Ga", 0.6667, 0.8333, 0.109], ["Ga", 0.5, 0.0, 0.109], ["Ga", 0.6667, 0.3333, 0.109], ["Ga", 0.8333, 0.6667, 0.109], ["Ga", 0.8333, 0.1667, 0.109], ["N", 0.1667, 0.6667, 0.1224], ["N", 0.3333, 1.0, 0.1224], ["N", 0.1667, 0.1667, 0.1224], ["N", 0.3333, 0.5, 0.1224], ["N", 0.5, 0.8333, 0.1224], ["N", 0.5, 0.3333, 0.1224], ["N", 0.6667, 0.6667, 0.1224], ["N", 0.8333, 1.0, 0.1224], ["N", 0.6667, 0.1667, 0.1224], ["N", 0.8333, 0.5, 0.1224], ["N", 0.0, 0.8333, 0.1224], ["N", 1.0, 0.3333, 0.1224], ["Ga", 0.1667, 0.6667, 0.1634], ["Ga", 0.3333, 1.0, 0.1634], ["Ga", 0.1667, 0.1667, 0.1634], ["Ga", 0.3333, 0.5, 0.1634], ["Ga", 0.5, 0.8333, 0.1634], ["Ga", 0.5, 0.3333, 0.1634], ["Ga", 0.6667, 0.6667, 0.1634], ["Ga", 0.8333, 1.0, 0.1634], ["Ga", 0.6667, 0.1667, 0.1634], ["Ga", 0.8333, 0.5, 0.1634], ["Ga", 0.0, 0.8333, 0.1634], ["Ga", 1.0, 0.3333, 0.1634], ["N", 0.0, 0.5, 0.1769], ["N", 0.1667, 0.8333, 0.1769], ["N", 0.0, 0.0, 0.1769], ["N", 0.1667, 0.3333, 0.1769], ["N", 0.3333, 0.6667, 0.1769], ["N", 0.3333, 0.1667, 0.1769], ["N", 0.5, 0.5, 0.1769], ["N", 0.6667, 0.8333, 0.1769], ["N", 0.5, 0.0, 0.1769], ["N", 0.6667, 0.3333, 0.1769], ["N", 0.8333, 0.6667, 0.1769], ["N", 0.8333, 0.1667, 0.1769], ["Ga", 0.0, 0.5, 0.2179], ["Ga", 0.1667, 0.8333, 0.2179], ["Ga", 0.0, 0.0, 0.2179], ["Ga", 0.1667, 0.3333, 0.2179], ["Ga", 0.3333, 0.6667, 0.2179], ["Ga", 0.3333, 0.1667, 0.2179], ["Ga", 0.5, 0.5, 0.2179], ["Ga", 0.6667, 0.8333, 0.2179], ["Ga", 0.5, 0.0, 0.2179], ["Ga", 0.6667, 0.3333, 0.2179], ["Ga", 0.8333, 0.6667, 0.2179], ["Ga", 0.8333, 0.1667, 0.2179], ["N", 0.1667, 0.6667, 0.2313], ["N", 0.3333, 1.0, 0.2313], ["N", 0.1667, 0.1667, 0.2313], ["N", 0.3333, 0.5, 0.2313], ["N", 0.5, 0.8333, 0.2313], ["N", 0.5, 0.3333, 0.2313], ["N", 0.6667, 0.6667, 0.2313], ["N", 0.8333, 1.0, 0.2313], ["N", 0.6667, 0.1667, 0.2313], ["N", 0.8333, 0.5, 0.2313], ["N", 0.0, 0.8333, 0.2313], ["N", 1.0, 0.3333, 0.2313], ["H", 0.3333, 1.0, 0.2527], ["H", 0.1667, 0.1667, 0.2527], ["H", 0.3333, 0.5, 0.2527], ["H", 0.5, 0.8333, 0.2527], ["H", 0.6667, 0.6667, 0.2527], ["H", 0.6667, 0.1667, 0.2527], ["H", 0.8333, 0.5, 0.2527], ["H", 0.0, 0.8333, 0.2527], ["H", 1.0, 0.3333, 0.2527], ["P", 0.5281, 0.7713, 0.8426], ["P", 0.5546, 0.6202, 0.7095], ["O", 0.9044, 0.9691, 0.7366], ["O", 0.5314, 0.1346, 0.7153], ["O", 0.1126, 0.8279, 0.962], ["N", 0.9704, 0.0103, 0.6291], ["O", 0.543, 0.8723, 0.7477], ["O", 0.8513, 0.8794, 0.8234], ["O", 0.157, 0.1575, 0.9191], ["O", 0.0653, 0.1615, 0.8209], ["P", 0.9407, 0.1705, 0.8108], ["P", 0.7709, 0.1552, 0.892], ["O", 0.5883, 0.7167, 0.8175], ["Y", 0.8204, 0.8611, 0.8905], ["N", 0.0639, 0.4833, 0.734], ["O", 0.1163, 0.4149, 0.6846], ["Y", 0.6447, 0.4553, 0.914], ["O", 0.6242, 0.7985, 0.8667], ["O", 0.9513, 0.4757, 0.6283], ["O", 0.3317, 0.0477, 0.8058], ["O", 0.189, 0.1272, 0.6641], ["P", 0.1629, 0.1588, 0.8844], ["O", 0.9857, 0.8622, 0.9204], ["N", 0.2351, 0.3223, 0.8765], ["O", 0.1079, 0.7081, 0.7567], ["O", 0.1874, 0.0094, 0.6188], ["O", 0.8507, 0.5521, 0.894], ["Y", 0.9478, 0.6367, 0.6576], ["O", 0.2387, 0.0894, 0.8716], ["O", 0.5894, 0.536, 0.9646], ["N", 0.3972, 0.3751, 0.9225], ["P", 0.6123, 0.1957, 0.7426], ["O", 0.8322, 0.6805, 0.6212], ["O", 0.2721, 0.1137, 0.739], ["O", 0.8706, 0.5266, 0.7929], ["N", 0.3592, 0.8612, 0.6721], ["O", 0.7525, 0.657, 0.6675], ["P", 0.1712, 0.4838, 0.9489], ["O", 0.2441, 0.9002, 0.7137], ["N", 0.3042, 0.6555, 0.7701], ["O", 0.3083, 0.1964, 0.9617], ["Y", 0.2327, 0.9318, 0.7653], ["O", 0.6512, 0.1075, 0.8682], ["O", 0.1351, 0.3391, 0.6301], ["O", 0.4915, 0.1018, 0.7671], ["O", 0.8946, 0.0741, 0.7814], ["Y", 0.1969, 0.5206, 0.8736], ["O", 0.7364, 0.7199, 0.779], ["O", 0.6818, 0.1895, 0.9173], ["P", 0.9895, 0.0456, 0.7616], ["O", 0.0642, 0.9821, 0.7771], ["O", 0.6313, 0.3336, 0.6263], ["N", 0.8315, 0.0515, 0.6726], ["P", 0.3381, 0.8238, 0.6395], ["N", 0.6797, 0.3526, 0.7498], ["O", 0.8036, 0.1739, 0.9617], ["O", 0.3556, 0.3525, 0.76], ["O", 0.7951, 0.0959, 0.6233], ["Y", 0.879, 0.3723, 0.7659], ["P", 0.2657, 0.2727, 0.9404], ["P", 0.7417, 0.7486, 0.8097], ["O", 0.922, 0.5581, 0.844], ["O", 0.0284, 0.77, 0.8121], ["P", 0.5221, 0.3688, 0.6378], ["O", 0.5182, 0.4307, 0.8773], ["O", 0.0392, 0.4707, 0.9632], ["N", 0.307, 0.7106, 0.7217], ["P", 0.4291, 0.7203, 0.7465], ["O", 0.2998, 0.6169, 0.961], ["N", 0.6856, 0.6721, 0.9184], ["Y", 0.0878, 0.9792, 0.8343], ["O", 0.3778, 0.288, 0.6227], ["O", 0.7737, 0.0309, 0.9035], ["O", 0.396, 0.5665, 0.8903], ["O", 0.5399, 0.0455, 0.96], ["O", 0.1562, 0.4857, 0.9181], ["N", 0.6067, 0.1599, 0.817], ["N", 0.7012, 0.8215, 0.6308], ["P", 0.389, 0.4262, 0.8904], ["P", 0.9042, 0.6257, 0.8166], ["O", 0.488, 0.3289, 0.6683], ["N", 0.4807, 0.6147, 0.7394], ["Y", 0.2845, 0.3774, 0.6664], ["P", 0.0983, 0.002, 0.6448], ["P", 0.0504, 0.4927, 0.7002], ["O", 0.4475, 0.9624, 0.6254], ["O", 0.4467, 0.5581, 0.6856], ["P", 0.9923, 0.8507, 0.9513], ["O", 0.1038, 0.1985, 0.7507], ["N", 0.1098, 0.6524, 0.6892], ["P", 0.4868, 0.1631, 0.7995], ["O", 0.0076, 0.9861, 0.9649], ["O", 0.7309, 0.1566, 0.744], ["Y", 0.3484, 0.1153, 0.6943], ["O", 0.6255, 0.5359, 0.7167], ["O", 0.5088, 0.3073, 0.797], ["N", 0.5621, 0.5324, 0.6285], ["N", 0.8096, 0.1018, 0.8305], ["P", 0.8214, 0.9898, 0.6428], ["O", 0.1867, 0.7803, 0.6289], ["O", 0.1068, 0.6626, 0.8793], ["O", 0.6715, 0.3092, 0.9594], ["P", 0.7084, 0.6776, 0.639], ["P", 0.2592, 0.7852, 0.698], ["Y", 0.5879, 0.4882, 0.7625], ["P", 0.9653, 0.6461, 0.8739], ["P", 0.6609, 0.0798, 0.835], ["O", 0.3592, 0.7019, 0.6289], ["P", 0.6894, 0.6848, 0.9505], ["O", 0.6514, 0.7741, 0.7016], ["O", 0.8978, 0.2876, 0.8851], ["O", 0.0502, 0.8702, 0.6618], ["Y", 0.7286, 0.9762, 0.7165], ["O", 0.273, 0.2836, 0.709], ["O", 0.0109, 0.0664, 0.8753], ["P", 0.6751, 0.1746, 0.95], ["O", 0.3742, 0.674, 0.8437], ["O", 0.9005, 0.4188, 0.6877], ["N", 0.8447, 0.7167, 0.9636], ["O", 0.6538, 0.7937, 0.9631], ["P", 0.1862, 0.6331, 0.7479], ["O", 0.9754, 0.313, 0.7998], ["O", 0.7619, 0.6271, 0.824], ["N", 0.1866, 0.344, 0.9588], ["P", 0.2585, 0.2468, 0.7401], ["O", 0.9632, 0.7813, 0.8671], ["O", 0.5454, 0.916, 0.832], ["Y", 0.9395, 0.2958, 0.6523]]}, "definitions": "The barrier for holes is the channel's valence edge less the insulator's, and that for electrons is the insulator's conduction edge less the channel's. By our own rule, the glass's valence edge passes over one filled level for every 20 anions, which in oxides usually puts it 0.2 to 0.7 eV under the highest, and with nitrogen can put it further. Its conduction edge passes over up to as many empty levels that are spread over fewer than ten atoms.", "run_times": ["r²SCAN and HSE06 on the channel's crystal (4 atoms): 11 s on 16 vCPUs (Intel Xeon).", "melt, quench and vibrations of the glass with PET-MAD, 6 runs (111 atoms): 2,135 to 3,174 s each on 4 vCPUs (AMD EPYC).", "r²SCAN relaxation of the glass in the DFT code, 4 runs (111 atoms): 310 to 670 s each on 16 vCPUs (AMD EPYC, Intel Xeon).", "levels of the glass in the DFT code, once with HSE06 and twice with dielectric-dependent PBE0, 4 runs (111 atoms): 219 to 534 s each on 16 vCPUs (AMD EPYC, Intel Xeon).", "r²SCAN relaxation of the glass in the DFT code, with no result, 2 runs: 648 to 773 s each on 16 vCPUs (AMD EPYC).", "melt and quench of the insulator on the channel with PET-MAD, 10 runs (296 atoms): 713 to 2,652 s each on 16 vCPUs (AMD EPYC, Intel Xeon).", "r²SCAN relaxation of the stack in the DFT code, 10 runs (386 atoms): 620 to 1,582 s each on 16 vCPUs (AMD EPYC, Intel Xeon)."]}